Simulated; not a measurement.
{"formula": "Mn3Ni2RhP3", "space_group": "Amm2", "property": "relaxed structure and formation energy", "method": {"name": "r²SCAN", "program": "dft", "known_error": "On magnetic metals in our tests, it missed measured formation enthalpies by 0.08 eV per atom and volumes by 2% on average. Its competing phases and elements may have used any of our builds. Put on one zero, their energies agreed within 0.13 meV per atom in nine of ten, but about one magnetic run in fifty ended in another state."}, "notes": ["A learned potential took the relaxation's first steps, and DFT finished it. No distortion of lower symmetry was looked for, except any that an order of spins or orbitals brings, so the crystal may be unstable against one.", "The hull is built from a list of measured and predicted phases of these elements, in the same method. Most of those were relaxed by a learned potential and then loosely by DFT, which in a few left the potential's cell as it was.", "In our tests the cohesive energies of 22 transition metals missed by 0.4 eV per atom on average, and a compound carries its elements' errors in proportion.", "The states at the Fermi level are averaged over about 0.1 eV.", "A label such as Mn1 counts that element's sites, in the structure's order.", "Our list of phases has no other structure of this formula, so none was compared.", "r²SCAN can give a metal moments that are too large, or that the real one lacks, and can choose the wrong order.", "r²SCAN's large moments on Mn made several metals' volumes over 5% too large in our tests."], "caution": "Some of these results are doubtful; see the notes after them.", "structure": {"cell": {"a": 3.516, "b": 10.459, "c": 6.091}, "sites": [["Mn", "2a", 0, 0, 0], ["Mn", "4d", 0, 0.2079, 0.4068], ["Ni", "4e", 0.5, 0.133, 0.7322], ["Rh", "2b", 0.5, 0, 0.3599], ["P", "2a", 0, 0, 0.6209], ["P", "4e", 0.5, 0.1648, 0.0983]], "relaxed_in": "r²SCAN", "before_relaxation": {"source": "a calculated one, made by putting other elements into a structure from the Materials Project or the Crystallography Open Database and relaxing it with the learned potential PET-OMat", "space_group": "Amm2", "cell": {"a": 3.484, "b": 10.248, "c": 6.055}, "sites": [["Mn", "2a", 0, 0, 0], ["Mn", "4d", 0, 0.2077, 0.4254], ["Ni", "4e", 0.5, 0.129, 0.7416], ["Rh", "2b", 0.5, 0, 0.3492], ["P", "2a", 0, 0, 0.6166], ["P", "4e", 0.5, 0.1701, 0.1039]]}}, "values": {"formation_energy_eV_per_atom": -0.663, "energy_above_hull_meV_per_atom": 14, "cohesive_energy_eV_per_atom": 4.51, "band_gap_eV": 0.0, "states_at_fermi_level_per_eV_per_atom": 0.34, "unenhanced_sommerfeld_coefficient_mJ_per_K2_per_mol_of_atoms": 0.8, "density_g_per_cm3": 7.09, "volume_Å3_per_atom": 12.44, "magnetic_order": "antiferromagnetic", "kind_of_order_is_decided_in_this_method": true, "net_moment_μB_per_formula_unit": 0.0, "dimensions_of_bonding": 3, "is_polar": true, "nearest_neighbours_Å": {"Ni–P": 2.25, "Mn–P": 2.31, "Rh–P": 2.35}, "neighbours": {"Mn1": "5 P (1 at 2.31 and 4 at 2.53 Å), 4 Ni at 2.77 Å and 2 Rh at 2.81 Å", "Mn2": "5 P (2 at 2.49, 1 at 2.53 and 2 at 2.61 Å), 4 Ni (2 at 2.64 and 2 at 2.76 Å) and 2 Rh at 2.81 Å", "Ni": "4 P (1 at 2.25, 1 at 2.27 and 2 at 2.34 Å), 6 Mn (2 at 2.64, 2 at 2.76 and 2 at 2.77 Å), 1 Rh at 2.66 Å and 1 Ni at 2.78 Å [NiP₄ tetrahedron, angles 97 to 117°]", "Rh": "4 P (2 at 2.35 and 2 at 2.37 Å), 2 Ni at 2.66 Å and 6 Mn at 2.81 Å [RhP₄ tetrahedron, angles 95 to 117°]", "P1": "3 Mn (1 at 2.31 and 2 at 2.53 Å), 4 Ni at 2.34 Å and 2 Rh at 2.37 Å [PMn₃Ni₄Rh₂ tricapped trigonal prism]", "P2": "2 Ni at 2.25 and 2.27 Å, 1 Rh at 2.35 Å and 6 Mn (2 at 2.49, 2 at 2.53 and 2 at 2.61 Å)"}, "shortest_distances_of_other_pairs_Å": {"Mn–Mn": 3.11, "Rh–Rh": 3.52}, "lowest_mixture_of_other_formulas": [{"formula": "MnNiP", "space_group": "Pnma", "share_of_atoms": 0.667, "formation_energy_eV_per_atom": -0.64, "structure_is_from": "the Materials Project"}, {"formula": "MnRhP", "space_group": "Pnma", "share_of_atoms": 0.333, "formation_energy_eV_per_atom": -0.752, "structure_is_by_analogy": true}], "energy_above_that_mixture_meV_per_atom": 14}, "notes_on_the_results": {"notes": ["Through its 5 P, each Mn shares edges with 6 Mn, 4 Ni and 2 Rh, and corners with 10 Mn (Mn–P–Mn 118 to 139°), 4 Ni and 2 Rh. Through its 4 P, Ni shares edges with 6 Mn, 1 Ni and 1 Rh, and corners with 6 Mn, 6 Ni (Ni–P–Ni 97 to 146°) and 4 Rh. Through its 4 P, Rh shares edges with 6 Mn and 2 Ni, and corners with 6 Mn, 8 Ni and 2 Rh (Rh–P–Rh 96°).", "The formation energy is relative to antiferromagnetic δ-Mn (lower in r²SCAN than its usual form), ferromagnetic fcc Ni, fcc Rh and black P (measured enthalpies usually start from red P or else from white P, which lies higher).", "Against the structure on which the magnetic orders were first compared, the lowest one's relaxation strains the crystal by up to 1.3% and shifts atoms by up to 0.07 Å."]}, "run_times": {"relaxation_and_ground_state": ["The learned potential PET-OMat, first guess at the structure, which DFT may not use (9 atoms): 11 s on 4 vCPUs (AMD EPYC).", "r²SCAN single point, 11 runs (spin-polarised): from 12 s (9 atoms, 384 k-points, light settings) to 2.4 min (18 atoms, 240 k-points, light settings) on 4 vCPUs, summing to 11 min.", "r²SCAN single point, 3 runs (spin-polarised): from 21 s (18 atoms, 192 k-points, light settings) to 25 s (9 atoms, 768 k-points) on 16 vCPUs (Intel Xeon), summing to 71 s.", "r²SCAN single point (9 atoms, 384 k-points, spin-polarised, light settings): 3 s on one H100 GPU.", "r²SCAN relaxation, 3 runs (spin-polarised): from 82 s (18 atoms, 180 k-points, 5 steps) to 2.7 min (18 atoms, 180 k-points, 7 steps) on 4 vCPUs (Intel Xeon), summing to 5.9 min.", "r²SCAN relaxation, 2 runs (18 atoms, spin-polarised): 26 s (162 k-points, 5 steps) and 51 s (192 k-points, 6 steps) on 16 vCPUs.", "r²SCAN single point with band energies (18 atoms, 384 k-points, bands at 172 k-points, spin-polarised): 5.7 min on 4 vCPUs (Intel Xeon 6975P-C).", "Together these used 2.2 vCPU-hours and 3 s of an H100."]}}